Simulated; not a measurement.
{"formula": "Bi3InS6", "space_group": "Cmc2_1", "property": "refractive index and optical absorption", "method": {"name": "r²SCAN+rVV10 by independent particles, moved to HSE06's gap, without excitons, local fields, phonons or spin–orbit coupling", "program": "dft", "known_error": "In our tests on 54 crystals with direct gaps over 1.2 eV, it missed the refractive index measured below the gap by 3% on average, while Abbe numbers were about a quarter too high, and absorption near the edge was often only half the measured."}, "notes": ["If p, d or f levels of Bi form a band edge, spin–orbit coupling mixes them, which can brighten a weak or forbidden transition, though not one that parity forbids, and can shrink the spread between polarisations.", "The onsets share the error of HSE06's gap. In our tests on 56 compounds of Tl, Pb or Bi, HSE06 without spin–orbit coupling missed the measured gap by 0.5 eV on average, and was usually too wide.", "Coordinates of k are in the reciprocal axes of the conventional cell.", "The remaining notes are on the crystal's structure and ground state.", "Without spin–orbit coupling, the gap in r²SCAN+rVV10 of a compound of Pb, Bi or Po can be far wider than the real one, as it is in PbTe and Bi₂Te₃.", "With spin–orbit coupling a gap in r²SCAN+rVV10 is usually too narrow, so it needn't be nearer the real one than the gap without."], "caution": "Some of these results are doubtful; see the notes after them.", "values": {"refractive_index_at_long_wavelengths": 3.27, "electronic_permittivity": 10.7, "refractive_index_at_589_nm": 3.98, "refractive_index_at_589_nm_by_polarisation": {"along a": 4.0, "along b": 3.9, "along c": 4.03}, "birefringence_at_long_wavelengths": 0.073, "birefringence_at_589_nm": 0.128, "abbe_number": null, "onset_of_direct_absorption_at_1_per_μm_eV": 2.24, "onset_above_band_gap_eV": 0.12, "onset_of_direct_absorption_at_10_per_μm_eV": 2.4, "direct_absorption_at_589_nm_per_μm": 0, "efficiency_of_an_ideal_solar_cell_0.5_μm_thick_by_direct_absorption_percent": 16.5}, "structure": {"cell": {"a": 11.064, "b": 13.673, "c": 6.662}, "sites": [["Bi", "4a", 0, 0.0997, 0], ["Bi", "8b", 0.1879, 0.3968, 0.0693], ["In", "4a", 0, 0.3024, 0.6058], ["S", "4a", 0, 0.2775, 0.2459], ["S", "4a", 0, 0.4632, 0.7747], ["S", "8b", 0.1617, 0.03, 0.2828], ["S", "8b", 0.1707, 0.2299, 0.7981]], "relaxed_in": "r²SCAN+rVV10", "starting_structure": "a calculated one from the Alexandria database"}, "ground_state": {"method": "r²SCAN+rVV10", "program": "dft", "energy_above_hull_meV_per_atom": 61, "magnetic_order": "none"}, "notes_on_the_results": {"notes": ["Every transition is moved up by 0.38 eV, which makes the least direct gap 2.23 eV, as in HSE06. The band gap in HSE06 is 2.12 eV, and without phonons nothing is absorbed between the two.", "The transition across r²SCAN+rVV10's least direct gap, at a point near k = (0.33, 0, 0.2), is weak: its Kane energy 2|p|²/m is 0.51 eV, as a mean over polarisations (0.17 along a, 0.00 along b and 1.4 along c). The first transition at that point whose mean Kane energy is 1 eV or more lies 0.62 eV higher.", "Some polarisation reaches 1 per μm at 2.23 eV, and at 2.33 eV all of them do, a spread of 0.09 eV. By axis, it is first reached at 2.28 eV along a, 2.33 eV along b and 2.23 eV along c.", "Up to 9 eV, the mean ε₂, smoothed, has a peak of 18 at 4.0 eV.", "The mean index rises by 0.7829 from 656 to 486 nm, for an Abbe number of 3.8, which doesn't count, since the crystal absorbs at or near those wavelengths.", "Sunlight (AM1.5G) offers 12.0 mA/cm² above the band gap of 2.12 eV, of which a film 500 nm thick on a mirror, with no reflection at its front, absorbs 9.8 by direct transitions. With only the radiative loss of a perfect absorber with that gap, a film's efficiency would be 16.5%.", "Spin–orbit coupling, which is left out, narrows the least direct gap by 0.69 eV, and may move the onsets by as much. The absorption at 589 nm could then be much stronger. A solar cell's efficiency could be far from this one."]}, "run_times": {"this_property": ["HSE06 single point with band energies (20 atoms, 16 k-points, bands at 5 k-points): 67 s on 16 vCPUs (AMD EPYC).", "r²SCAN+rVV10 single point with independent-particle optics, 2 runs (20 atoms, 48 k-points): 66 s (1 k-point for the optics, 35 empty bands) and 17 min (92 empty bands) on 4 vCPUs (AMD EPYC).", "Together these used 90 vCPU-minutes."]}}